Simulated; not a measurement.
{"formula": "Pb2MnAlO2(BO3)2", "space_group": "P2_1/c", "property": "magnetic ordering temperature, exchange couplings and magnons", "method": {"name": "r²SCAN+U (U = 1.7 eV on Mn) fit to collinear orders' energies, with a classical Monte Carlo", "program": "The DFT code and UppASD 6.0.2", "known_error": "On oxides and fluorides with a U it was mostly too low, and came within a quarter of the measured ordering temperature for 7 of 9 in our first test but only 1 of 11 in a second, where it gave 0.1 to 2 times the measured one, and it was far too high for a ferromagnetic iodide."}, "notes": ["The couplings are from the energies of collinear orders, with the relaxed crystal held. 17 runs were made, in cells of up to 56 atoms. The k-meshes have 16 to 36 points.", "The Curie–Weiss temperature is much rougher than an ordering temperature, and can have the wrong sign where couplings compete.", "A coupling's neighbours are the number of such pairs that an atom of its first site has, on average.", "With the same couplings, quantum spins S would have mean-field and Curie–Weiss temperatures (S + 1)/S times as large as these classical ones.", "With a U the couplings and magnons may still be too strong. Classical spins order too low, which can hide that in the temperature.", "The values leave out spin–orbit coupling.", "The remaining notes are on the crystal's structure and ground state.", "In our tests on oxides, the gap in r²SCAN with a U missed measured ones by 0.5 eV on average, and was about as often too wide as too narrow.", "r²SCAN+U can choose the wrong magnetic order, or give one to a crystal that really has none."], "caution": "Some of these results are doubtful; see the notes after them.", "values": {"curie_temperature_K": 26, "mean_field_temperature_K": 36, "curie_weiss_temperature_K": 36, "model_keeps_the_order": true, "magnon_bandwidth_meV": 8.2, "spin_wave_stiffness_meV_Å2": 26, "exchange_stiffness_pJ_per_m": 0.24, "mean_spins_with_what_they_induce_μB": {"Mn": 4.0}, "chief_couplings": [{"pair": "Mn–Mn", "distance_Å": 5.92, "neighbours": 2, "J_meV": 0.53}, {"pair": "Mn–Mn", "distance_Å": 6.07, "neighbours": 4, "J_meV": 0.36}, {"pair": "Mn–Mn", "distance_Å": 6.23, "neighbours": 4, "J_meV": 1.68}]}, "structure": {"cell": {"a": 5.922, "b": 6.993, "c": 9.924, "beta": 124.27}, "sites": [["Pb", "4e", 0.094, 0.0668, 0.3593], ["Mn", "2a", 0, 0, 0], ["Al", "2b", 0.5, 0, 0], ["B", "4e", 0.5025, 0.7195, 0.2377], ["O", "4e", 0.1484, 0.098, 0.8897], ["O", "4e", 0.2242, 0.1694, 0.1868], ["O", "4e", 0.3685, 0.6653, 0.3092], ["O", "4e", 0.3753, 0.6825, 0.5941]], "relaxed_in": "r²SCAN+U (U = 1.7 eV on Mn)", "starting_structure": "a calculated one from the Materials Project"}, "ground_state": {"method": "r²SCAN+U", "program": "dft", "energy_above_hull_meV_per_atom": 0, "magnetic_order": "ferromagnetic"}, "notes_on_the_results": {"notes": ["They are fitted to E = −Σ J e·e over pairs of unit vectors, so a positive J favours parallel spins. There are 6 couplings, out to 9.2 Å, which take in those of longer bonds. Of the couplings, 3 are too small to tell from none, and taken as none. The fit has no separate term for one bond within that reach, at 9.16 Å, so its coupling is either missing or taken in by others. The fit misses the energies by 0.06 meV per spin, where those energies span 8.3 meV per spin.", "All of one atom's couplings add up to: Mn +9.22 meV.", "In the model this order is stable against every small turn, so no spiral, canting or other order lies lower.", "The magnons are from linear spin-wave theory without anisotropy. Their stiffness is the geometric mean of three principal values that run from 14 to 49 meV Å²."]}, "run_times": {"this_property": ["r²SCAN+U single point, 17 runs (spin-polarised): from 15 s (56 atoms, 18 k-points) to 1.8 min (56 atoms, 16 k-points) on 16 vCPUs (Intel Xeon), summing to 9.6 min.", "UppASD, classical Heisenberg Monte Carlo temperature scan with the model's ground state and spin waves (2 spins and 10 couplings per cell, supercells of some thousands of spins): 26 s on 16 vCPUs (AMD EPYC).", "Together these used 2.7 vCPU-hours."]}}